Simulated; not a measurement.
{"formula": "NiPdTaTe3", "space_group": "P2_1/m", "property": "optical response and colour of a metal", "method": {"name": "r²SCAN+rVV10", "program": "dft", "known_error": "In our tests on 21 metals, its reflectance near 633 nm missed the measured one by 4 percentage points in the median, but by 19 to 28 in copper, TiN and AuAl₂, and in an earlier test by 38 in VN."}, "notes": ["The spectrum is that of independent particles, without local fields or spin–orbit coupling. The free electrons' damping isn't calculated, but taken as 0.1 eV. The transitions between bands are smeared by 0.1 eV, and their lifetimes, which would smooth peaks and dips, are left out.", "A reflectance is a flat surface's at normal incidence, and the colour is that of its mirror reflection in daylight. They and ε are means over polarisations. The film is free-standing and has that mean ε, and the sunlight is AM1.5G. The sphere is far smaller than the wavelength, and a value for a range is a mean over photon energy.", "Local fields would change ε most for light polarised perpendicular to its layers.", "The lowest plasmon is taken as the first energy at which ε₁ rises through zero with an ε₂ under 2, or under 5 if that zero is sharp. The strongest peak of energy loss can lie far higher. Over 8 eV ε₁ often grazes zero, so the plasmon can be many eV wide, and another zero could have counted. Its energy hasn't been tested against measurement."], "structure": {"cell": {"a": 7.694, "b": 3.74, "c": 10.387, "beta": 106.94}, "sites": [["Ni", "2e", 0.0427, 0.25, 0.4355], ["Pd", "2e", 0.6106, 0.25, 0.0926], ["Ta", "2e", 0.1997, 0.25, 0.6965], ["Te", "2e", 0.5674, 0.25, 0.8177], ["Te", "2e", 0.7272, 0.25, 0.4944], ["Te", "2e", 0.9717, 0.25, 0.1792]], "relaxed_in": "r²SCAN+rVV10", "starting_structure": "a calculated one, made by putting other elements into a structure from the Materials Project or the Crystallography Open Database and relaxing it with the learned potential PET-OMat"}, "values": {"unscreened_plasma_energy_of_free_electrons_eV": 2.18, "least_unscreened_plasma_energy_over_polarisations_eV": 0.7, "polarisation_of_plasmon_and_onset": "in the direction in which the crystal conducts best", "lowest_plasmon_eV": 17.39, "interband_onset_eV": null, "reflectance_percent": {"450 nm": 42, "550 nm": 41, "633 nm": 40, "650 nm": 40}, "permittivity_at_633_nm": {"ε1": 9.9, "ε2": 12}, "interband_ε2": {"0.5 eV": 27, "0.75 eV": 15, "1 eV": 12, "1.25 eV": 11, "1.5 eV": 9.4, "2 eV": 12, "3 eV": 13, "5 eV": 8.7}, "colour_CIELAB": {"L*": 70, "a*": 1, "b*": -1, "C*": 1}, "sunlight_absorbed_by_an_opaque_piece_percent": 58, "daylight_through_a_10_nm_film_percent": 33, "width_of_hyperbolic_range_eV": 0.0, "absorption_of_a_small_sphere_in_water_um2_per_um3": {"400 to 700 nm": 12, "700 to 1350 nm": 5.5}, "mean_interband_ε2_from_800_to_2500_nm": 13}, "ground_state": {"method": "r²SCAN+rVV10", "program": "dft", "energy_above_hull_meV_per_atom": 0, "magnetic_order": "none"}, "notes_on_the_results": {"notes": ["The free electrons' plasma energy is 2.18 eV (3.4 along b, 1.5 at 53° from a and 0.7 at 36° from c). The plasmon is given for light polarised in the direction in which the crystal conducts best. That polarisation's ε₁ first rises through zero at 0.98 eV, but with an ε₂ of 20 that is too damped to count as a plasmon. The lowest zero that is sharp, or has little loss, is the plasmon at 17.39 eV.", "Up to 8 eV, the mean ε₂ of the transitions between bands has a local peak of 14 at 2.8 eV. For light polarised in the direction in which the crystal conducts best, the ε₂ of the transitions between bands is already over 1 at 0.3 eV, the lowest energy that is looked at, so no onset is given. A clear window, in which it stays under 1 just above the plasmon, is looked for only where the plasmon lies under 5 eV.", "At 633 nm, by axis, ε is 6.0 + 15i along b, 10 + 7.3i at 36° from a and 13 + 13i at 53° from c. Depending on the polarisation, the reflectance runs from 34 to 44%, a contrast of 11 points by the unrounded values.", "The absorption of a small sphere of it in water has no strong, clear peak between 0.5 and 5 eV, but rises to 46 μm² per μm³ by 5 eV. The sphere's plasmon needs ε₁ near −3.5 and a small ε₂.", "From 2.90 eV to 4.37 eV, ε₁ is negative for one polarisation and positive for another, and that is the widest of several such stretches. But to count as hyperbolic it has to be larger in size than ε₂ in both, and no such range is 0.05 eV wide. Within that stretch it comes nearest at 3.56 eV, where ε is −2.6 + 9.4i at 50° from c and 6.2 + 9.4i at 33° from a."]}, "run_times": {"this_property": ["r²SCAN+rVV10 single point with independent-particle optics (12 atoms, 210 k-points, 105-point k-mesh for the optics, 208 bands, k·p interpolation between the k-points): 58 s on 16 vCPUs (AMD EPYC)."]}}